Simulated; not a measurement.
{"formula": "CeB4", "space_group": "P4/mbm", "property": "relaxed structure and ground state", "method": {"name": "r²SCAN-L", "program": "VASP 6.6.1", "in_general": "The crystal is relaxed with density functional theory in VASP, a plane-wave PAW code, using r²SCAN-L, a meta-GGA functional that takes the density's Laplacian in place of the orbitals' kinetic energy, with spin. DFT starts from a learned potential's guess (PET-MAD or PET-OMat) where that lies near the starting structure, and from the starting structure too where the guess goes far. A few collinear magnetic orders are tried wherever a moment survives, and the relaxation keeps the starting symmetry unless such an order lowers it. All this is at 0 K, for perfectly ordered crystals, without zero-point energy, spin–orbit coupling, a Hubbard U or long-range dispersion forces. VASP gives the energies, forces and stresses, and our own optimiser moves the atoms and the cell, with the stress corrected for the finite cutoff. With moments it converges badly in VASP at these settings. In our tests on 16 small magnets a tenth of its runs failed, and only four crystals had a result after four or more hours on 16 CPUs. Four elements that it doesn't take here converged in it to energies that seem too low by over 0.1 eV per atom, and a compound could do the same.", "caveats": ["In our tests this functional took one or more elements, which it isn't run on, to energies that seem too low by over 0.1 eV per atom. A compound could do the same."]}, "structure": {"cell": {"a": 7.188, "c": 4.081}, "sites": [["Ce", "4g", 0.1866, 0.6866, 0], ["B", "4e", 0, 0, 0.2016], ["B", "4h", 0.4116, 0.9116, 0.5], ["B", "8j", 0.0385, 0.1757, 0.5]], "relaxed_in": "r²SCAN-L", "starting_structure": "a measured one from the Crystallography Open Database", "before_relaxation": {"space_group": "P4/mbm", "cell": {"a": 7.203, "c": 4.101}, "sites": [["Ce", "4g", 0.1855, 0.6855, 0], ["B", "4e", 0, 0, 0.202], ["B", "4h", 0.412, 0.912, 0.5], ["B", "8j", 0.0388, 0.1745, 0.5]]}}, "values": {"volume_Å3_per_atom": 10.54, "density_g_per_cm3": 5.78, "formation_energy_eV_per_atom": -0.652, "band_gap_eV": 0.0, "magnetic_order": "none"}, "measured": ["Measured at an unlisted temperature: a = 7.203 Å and c = 4.101 Å (Zeitschrift für Naturforschung B 62, 896, 2007; COD 7209492). The relaxed volume is 0.9% smaller. In the measured cell, the relaxed fractional coordinates put every atom within 0.02 Å of its measured place."], "notes_on_the_results": {"notes": ["Relaxed CeB₄: space group P4/mbm, 20 atoms in the primitive cell, 10.54 Å³ per atom, 5.78 g/cm³", "Neighbours: Ce has 18 B at 2.75 to 3.07 Å and 5 Ce (4 at 3.71 and 1 at 3.79 Å). B1 has 5 B (1 at 1.65 and 4 at 1.78 Å) and 4 Ce at 2.75 Å. B2 has 3 B (2 at 1.73 and 1 at 1.80 Å) and 6 Ce (4 at 2.93 and 2 at 3.07 Å). B3 has 5 B (1 at 1.73, 2 at 1.78 and 2 at 1.83 Å) and 4 Ce (2 at 2.79 and 2 at 2.84 Å).", "Formation energy: −0.652 eV per atom, from fcc Ce (space group Fm-3m) and α-rhombohedral B (space group R-3m).", "Ce's 4f electrons are in the valence. Functionals often place such levels poorly, and we haven't tested r²SCAN-L on them.", "Magnetism: no moments survive from a start with parallel spins.", "Band gap (r²SCAN-L): none, so it is a metal. The density of states at the Fermi level, averaged over about 0.1 eV, is 0.71 per eV per atom."]}, "run_times": {"this_calculation": ["VASP, r²SCAN-L single point (20 atoms, 24 k-points, spin-polarised, light settings): 4.2 min on 4 vCPUs (Intel Xeon).", "VASP, r²SCAN-L single point (20 atoms, 216 k-points): 4.7 min on 16 vCPUs (AMD EPYC).", "The learned potential PET-OMat, finite-difference Hessian to precondition DFT's relaxation (20 atoms): 12 s on 4 vCPUs (AMD EPYC).", "VASP, r²SCAN-L relaxation (20 atoms, 90 k-points, 4 steps): 4.9 min on 16 vCPUs (AMD EPYC).", "VASP, r²SCAN-L single point with band energies (20 atoms, 216 k-points, bands at 77 k-points): 6.9 min on 16 vCPUs (AMD EPYC).", "Together these used 4.7 vCPU-hours."]}}